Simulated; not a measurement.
{"formula": "Tl2PbCr2O8", "space_group": "R-3m", "property": "Seebeck coefficient against doping and temperature", "of": {"carriers": "electrons"}, "method": {"name": "Boltzmann equation at a constant relaxation time, on r²SCAN's bands with spin–orbit coupling", "program": "The DFT code and BoltzTraP2 26.3.1", "known_error": "In our only tests with gaps over 1 eV in r²SCAN, on three oxides and TiCoSb, whose gaps reach 2.2 eV, it fell short of all 14 measured coefficients, typically by a third."}, "notes": ["BoltzTraP2 interpolated the bands from 127 k-points that symmetry leaves distinct, and misses further points near the edges by about 1 meV.", "Each mass is that of one parabolic band with as many electrons and the same conductivity or Seebeck coefficient.", "While one sign of carrier conducts, the coefficient depends on how the relaxation time changes with energy, and not on its length. The second set of values has scattering in proportion to the density of states, which in doped crystals missed measurements by more, nearly always falling short, and sometimes had the wrong sign.", "The highest power factor is sought among the dopings of 10¹⁷ to 10²¹ per cm³ that give the coefficient the carriers' own sign, and leave the Fermi level within 0.5 eV of the gap.", "Doping only moves the Fermi level in the static crystal's bands, which is crude at 10²¹ per cm³. Phonon drag and polarons are left out, and whether the crystal can be so doped or so heated isn't calculated.", "The remaining notes are on the crystal's structure and ground state.", "The gap in r²SCAN is typically 20 to 30% too narrow, by our tests.", "With spin–orbit coupling a gap in r²SCAN is usually too narrow, so it needn't be nearer the real one than the gap without."], "caution": "Some of these results are doubtful; see the notes after them.", "values": {"net_doping_per_cm3": [1e+18, 1e+19, 1e+20, 1e+21], "seebeck_coefficient_microvolt_per_K": {"300 K": [-597, -399, -203, -45], "600 K": [-666, -468, -270, -98], "900 K": [-714, -516, -319, -138]}, "seebeck_coefficient_with_scattering_by_density_of_states_microvolt_per_K": {"300 K": [-570, -373, -184, -19], "600 K": [-636, -438, -241, -51], "900 K": [-672, -473, -275, -83]}, "seebeck_coefficient_by_axis_microvolt_per_K": {"a": {"300 K": [-598, -399, -203, -45], "600 K": [-666, -467, -270, -97], "900 K": [-713, -515, -318, -137]}, "c": {"300 K": [-562, -364, -178, -85], "600 K": [-684, -487, -297, -156], "900 K": [-768, -570, -376, -202]}}, "conductivity_over_relaxation_time_1e18_per_ohm_m_s": {"300 K": [0.018, 0.18, 1.7, 14], "600 K": [0.016, 0.16, 1.6, 13], "900 K": [0.014, 0.14, 1.4, 12]}, "conductivity_over_relaxation_time_by_axis_1e18_per_ohm_m_s": {"a": {"300 K": [0.026, 0.26, 2.6, 21], "600 K": [0.024, 0.24, 2.3, 20], "900 K": [0.021, 0.21, 2.1, 18]}, "c": {"300 K": [0.00082, 0.0081, 0.07, 0.62], "600 K": [0.00067, 0.0067, 0.066, 0.73], "900 K": [0.00071, 0.0071, 0.072, 0.79]}}, "fermi_level_above_the_conduction_band_bottom_eV": {"300 K": [-0.12, -0.06, 0.01, 0.16], "600 K": [-0.29, -0.17, -0.04, 0.15], "900 K": [-0.48, -0.3, -0.11, 0.12]}, "conductivity_mass_in_electron_masses": {"300 K": [1.6, 1.6, 1.6, 2.0], "600 K": [1.8, 1.8, 1.8, 2.1], "900 K": [2.0, 2.0, 2.0, 2.3]}, "seebeck_mass_in_electron_masses": {"300 K": [2.2, 2.2, 2.1, 1.5], "600 K": [1.9, 1.9, 1.9, 1.8], "900 K": [1.8, 1.8, 1.8, 1.8]}, "highest_power_factor_over_relaxation_time_1e10_W_per_m_K2_s": {"300 K": 7.5, "600 K": 15, "900 K": 24}, "doping_at_that_power_factor_per_cm3": {"300 K": 2e+20, "600 K": 4e+20, "900 K": 7e+20}, "seebeck_coefficient_at_that_power_factor_microvolt_per_K": {"300 K": -168, "600 K": -164, "900 K": -159}, "gap_of_these_bands_eV": 2.11}, "structure": {"cell": {"a": 5.747, "c": 21.72}, "sites": [["Tl", "6c", 0, 0, 0.2008], ["Pb", "3a", 0, 0, 0], ["Cr", "6c", 0, 0, 0.3959], ["O", "6c", 0, 0, 0.3211], ["O", "18h", 0.1569, 0.8431, 0.5794]], "relaxed_in": "r²SCAN", "starting_structure": "a calculated one from the Materials Cloud three-dimensional crystals database, as copied in the data set Massive Atomic Diversity"}, "ground_state": {"method": "r²SCAN", "program": "dft", "energy_above_hull_meV_per_atom": 0, "magnetic_order": "none"}, "notes_on_the_results": {"notes": ["The bands have a gap of 2.11 eV, against a gap of 2.27 eV without spin–orbit coupling.", "Within 0.3 eV of their bottom, the conduction bands have minima at Γ (one valley) and at Γ (one valley, 0.22 eV higher).", "The values without an axis are for grains of all orientations side by side. It can conduct under 5% as well along c as it does at best, so the coefficient there is of little use."]}, "run_times": {"this_property": ["r²SCAN+SOC single point with band energies, 2 runs (13 atoms, 50 k-points): 10 s (bands at 28 k-points) and 43 s (bands at 139 k-points) on 16 vCPUs (Intel Xeon).", "BoltzTraP2, band interpolation and Boltzmann transport (13 atoms, 12 bands, 127 irreducible k-points): 4 s on 4 vCPUs (Intel Xeon).", "BoltzTraP2, band interpolation and search for valleys (13 atoms, 12 bands, 127 irreducible k-points): 2 s on 4 vCPUs (Intel Xeon).", "Together these used 15 vCPU-minutes."]}}